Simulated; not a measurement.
{"formula": "ZnTe", "space_group": "F-43m", "property": "self-trapping of a carrier as a small polaron", "of": {"carrier": "hole"}, "method": {"name": "r²SCAN+rVV10 supercell at one k-point, searched from several distortions in PBEsol, with the carrier's self-interaction avoided by taking its energy from an orbital of the distorted, neutral cell and its forces from a run with a twentieth of it", "program": "VASP 6.6.1, with our DFT code for the permittivities", "known_error": "In 34 cases in oxides and halides, of which only three were free holes, it agreed with measurement on whether a carrier traps itself."}, "notes": ["The values leave out spin–orbit coupling.", "The remaining notes are on the crystal's structure and ground state.", "The gap in r²SCAN+rVV10 is typically 20 to 30% too narrow, by our tests.", "With spin–orbit coupling a gap in r²SCAN+rVV10 is usually too narrow, so it needn't be nearer the real one than the gap without."], "structure": {"cell": {"a": 6.082}, "sites": [["Zn", "4a", 0, 0, 0], ["Te", "4c", 0.25, 0.25, 0.25]], "relaxed_in": "r²SCAN+rVV10", "starting_structure": "a calculated one from the Materials Project"}, "values": {"trapping_energy_eV": 0.0}, "ground_state": {"method": "r²SCAN+rVV10", "program": "our DFT code", "energy_above_hull_meV_per_atom": 0, "magnetic_order": "none"}, "notes_on_the_results": {"notes": ["The supercell has 54 atoms, and its images lie 12.9 Å apart. In that cell, at one mean-value k-point, away from Γ, VASP relaxed three starting distortions with PBEsol, in which none bound the hole, and then the likeliest of them with r²SCAN+rVV10. In r²SCAN+rVV10, at that k-point, the undistorted cell's highest filled orbital is 78% on Te and 22% on Zn, counting only what lies within spheres about the atoms.", "No self-trapped hole was found. From the likeliest starting structure it spread too far to count as localised in both functionals, even when the forces that it exerts on the atoms were artificially increased. So the trapping energy is given as 0. A large polaron, wider than the cell, isn't ruled out.", "A starting distortion around a single atom was calculated for Te and Zn. The valence-band top is mixed with Zn's 3d levels, which r²SCAN+rVV10 puts too high. That favours a free hole, so a hole that would trap itself may have been missed.", "The remaining notes are on the crystal's structure and ground state.", "The crystal's relaxation began in space group P3_1 with 6 atoms in the primitive cell, and ended within 0.03 Å of the higher symmetry of space group F-43m."]}, "run_times": {"this_property": ["Our DFT code, r²SCAN single point, 2 runs (2 atoms): 4 s (6×6×6 k-mesh) and 6 s (9×9×9 k-mesh) on 4 vCPUs.", "Our DFT code, r²SCAN single point with band energies, 2 runs (2 atoms, 6×6×6 k-mesh): 6 s (bands at 9 k-points) and 7 s (bands at 45 k-points) on 4 vCPUs (AMD EPYC).", "Our DFT code, r²SCAN DFPT Γ-point phonons, permittivity and Born charges with their ground state (2 atoms, 7×7×7 k-mesh, further k-points of its own for the field's response): 16 s on 4 vCPUs (AMD EPYC)."]}}